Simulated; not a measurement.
{"formula": "Gd2ZnO4", "space_group": "C2/m", "property": "vacancy", "of": {"defect": "Zn vacancy", "charge": 0}, "method": {"name": "r²SCAN supercell, relaxed in a fixed cell", "program": "dft", "known_error": "In 25 pure metals the vacancy's energy was 0.3 eV from the measured one on average and up to 1.1 eV off, and five vacancies other than O's in compounds with a gap were 0.2 to 1.1 eV too low; no alloy or metallic compound was checked, and of magnetic compounds only two oxides, whose O vacancies were 0.3 and 0.9 eV too high."}, "notes": ["It is in an antiferromagnetic supercell of 84 atoms that repeats every 10.5 Å.", "In the compound the chemical potential of Zn is at most its element's, and wherever it is lower, the vacancy costs less by as much.", "Only the neutral defect was calculated, though in a crystal with a gap a charged one may cost less.", "The remaining notes are on the crystal's structure and ground state.", "The gap in r²SCAN is typically 20 to 30% too narrow, by our tests.", "r²SCAN can choose the wrong magnetic order, or give one to a crystal that really has none."], "caution": "Some of these results are doubtful; see the notes after them.", "structure": {"cell": {"a": 13.507, "b": 3.605, "c": 9.823, "beta": 120.53}, "sites": [["Gd", "4i", 0.1136, 0, 0.4515], ["Gd", "4i", 0.3444, 0, 0.1867], ["Zn", "4i", 0.3458, 0, 0.7865], ["O", "4i", 0.0796, 0, 0.6546], ["O", "4i", 0.2551, 0, 0.3655], ["O", "4i", 0.2966, 0, 0.9298], ["O", "4i", 0.4525, 0, 0.7212]], "relaxed_in": "r²SCAN", "starting_structure": "a guess, made by putting other elements into another crystal's structure, and relaxing or resizing it with learned potentials"}, "values": {"formation_energy_with_its_atom_put_in_its_element_eV": 5.37, "the_same_with_no_atom_moved_eV": 5.96, "element_as": "hcp Zn (space group P6_3/mmc)", "change_of_net_moment_muB": 2.0}, "ground_state": {"method": "r²SCAN", "program": "dft", "energy_above_hull_meV_per_atom": 53, "magnetic_order": "antiferromagnetic", "kind_of_order_is_decided_in_this_method": false}, "notes_on_the_results": {"notes": ["Relaxing moves the nearest atoms: 2 O by 0.10 Å outwards on average.", "The crystal's gap in r²SCAN is 3.45 eV, and the vacancy leaves 2.0 empty states in it, about 0.6 eV above the valence band.", "Many real oxides, nitrides and halides trap a hole on one or two anions beside a cation's vacancy, and a functional without exact exchange tends to spread it. So such a vacancy's empty levels may lie much deeper in the gap, and nothing here shows that it is a shallow acceptor.", "A learned potential (PET-OMat) gave DFT its first guess, and found no other low minimum by pushing the atoms around this vacancy. Four further starting structures for DFT had a new bond between two of the vacancy's anions. Those gave no clearly lower form. Also relaxed: the same site from a starting structure with bonded anions, 0.09 eV higher (its largest move is O's 2.38 Å and its shortest new contact is O–O at 1.48 Å); the same site from a starting structure with bonded anions, 0.98 eV higher (its largest move is O's 1.20 Å, its shortest new contact is O–O at 1.52 Å and its highest filled level lies about 1.3 eV above the valence band); the same site from a starting structure with bonded anions, 2.46 eV higher (its largest move is O's 1.09 Å, its shortest new contact is O–O at 1.51 Å and its highest filled level lies about 0.3 eV above the valence band).", "The remaining notes are on the crystal's structure and ground state.", "The magnetic order is undecided, since the lowest states are too close to rank with confidence."]}, "run_times": {"this_property": ["The learned potential PET-OMat, relaxations of a supercell with a vacancy (83 atoms, 1 defect position): 1.8 min on 16 vCPUs (AMD EPYC).", "r²SCAN relaxation in a fixed cell, 6 runs (6 k-points, spin-polarised): from 93 s (84 atoms, 5 steps) to 7.4 min (83 atoms, 19 steps) on 16 vCPUs (AMD EPYC), summing to 20 min.", "r²SCAN single point, 5 runs (spin-polarised): from 16 s (28 atoms, 54 k-points) to 2.8 min (83 atoms, 18 k-points) on 16 vCPUs (AMD EPYC), summing to 7.1 min.", "Together these used 7.8 vCPU-hours.", "Its runs, timed or not, include those on the perfect crystal, but not any shared ones behind its element's energy."]}}